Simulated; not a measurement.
{"formula": "Cd5MnBr12", "space_group": "C2/m", "property": "electric field gradients and quadrupole couplings", "method": {"name": "r²SCAN+U+rVV10 (U = 1.7 eV on Mn)", "program": "dft", "known_error": "In our tests on 74 crystals, none a known magnet or with a U, 83 quadrupole couplings lay typically 10% from the measured ones, but small ones can be far off, and in four salts with nearly degenerate d orbitals Fe's Mössbauer splittings were mostly 1.6 to 3 times too large."}, "notes": ["The gradients are for atoms at rest. Vzz is the tensor's principal value of largest size. A coupling is the size of eQVzz/h, for the isotope's tabulated quadrupole moment Q (Stone, IAEA, INDC(NDS)-0833, 2021). A site's number counts its element's sites in the structure's order.", "The gradients are those of the magnetic state, whose order, uneven filling of the orbitals or slight distortion can give a site a gradient or an asymmetry that the structure's symmetry forbids. Where it makes a site's atoms differ, the largest is given. An NQR line leaves out the hyperfine field of that order, which would split it.", "The remaining notes are on the crystal's structure and ground state.", "In our tests on five chlorides and bromides, the gap in r²SCAN with a U was up to 1.5 eV too narrow.", "r²SCAN+U+rVV10 can choose the wrong magnetic order, or give one to a crystal that really has none."], "caution": "The crystal's structure or ground state is in some doubt; see the notes after the results.", "values": {"sites": {"Cd1": {"Vzz_1e21_V_per_m2": 0.53, "asymmetry": 0.15}, "Cd2": {"Vzz_1e21_V_per_m2": 0.53, "asymmetry": 0.05}, "Cd3": {"Vzz_1e21_V_per_m2": 1.11, "asymmetry": 0.01}, "Mn": {"Vzz_1e21_V_per_m2": 0.27, "asymmetry": 0.03, "isotope": "55Mn", "quadrupole_coupling_size_MHz": 2.12, "highest_NQR_line_MHz": 0.635}, "Br1": {"Vzz_1e21_V_per_m2": -5.08, "asymmetry": 0.21, "Vzz_axis": "at 40° to its shortest bond (to Mn)", "isotope": "79Br", "quadrupole_coupling_size_MHz": 37.9, "highest_NQR_line_MHz": 19.1}, "Br2": {"Vzz_1e21_V_per_m2": -3.52, "asymmetry": 0.03, "Vzz_axis": "at 55° to its shortest bond (to Cd)", "isotope": "79Br", "quadrupole_coupling_size_MHz": 26.2, "highest_NQR_line_MHz": 13.1}, "Br3": {"Vzz_1e21_V_per_m2": -5.08, "asymmetry": 0.2, "Vzz_axis": "at 39° to its shortest bond (to Mn)", "isotope": "79Br", "quadrupole_coupling_size_MHz": 37.9, "highest_NQR_line_MHz": 19.1}, "Br4": {"Vzz_1e21_V_per_m2": -3.53, "asymmetry": 0.03, "Vzz_axis": "at 55° to its shortest bond (to Cd)", "isotope": "79Br", "quadrupole_coupling_size_MHz": 26.3, "highest_NQR_line_MHz": 13.2}}}, "structure": {"cell": {"a": 6.861, "b": 11.884, "c": 12.763, "beta": 79.69}, "sites": [["Cd", "2a", 0, 0, 0], ["Cd", "4g", 0, 0.3333, 0], ["Cd", "4h", 0, 0.1667, 0.5], ["Mn", "2d", 0, 0.5, 0.5], ["Br", "4i", 0.1341, 0, 0.6227], ["Br", "4i", 0.2913, 0, 0.1255], ["Br", "8j", 0.1216, 0.3375, 0.6227], ["Br", "8j", 0.2084, 0.1668, 0.8745]], "relaxed_in": "r²SCAN+U+rVV10 (U = 1.7 eV on Mn)", "starting_structure": "a calculated one from the Alexandria database"}, "ground_state": {"method": "r²SCAN+U+rVV10", "program": "dft", "energy_above_hull_meV_per_atom": 1, "magnetic_order": "antiferromagnetic", "kind_of_order_is_decided_in_this_method": false}, "notes_on_the_results": {"notes": ["By Löwdin's projections, Br1's p orbital along the axis of Vzz holds 1.89 electrons, and the two across it 1.86 each on average; Br3's p orbital along the axis of Vzz holds 1.89 electrons, and the two across it 1.86 each on average; Br4's p orbital along the axis of Vzz holds 1.88 electrons, and the two across it 1.86 each on average. These counts move charge from anions to cations, so they compare only between sites with like neighbours, and to about 0.03 electron. In our tests an imbalance of under 0.2 electron followed the gradient poorly.", "The remaining notes are on the crystal's structure and ground state.", "The magnetic order is undecided, since the lowest states are too close to rank with confidence."]}, "run_times": {"this_property": ["r²SCAN+U+rVV10 single point with electric field gradients (36 atoms, 48 k-points, spin-polarised): 1.9 min on 16 vCPUs (Intel Xeon).", "r²SCAN+U+rVV10 single point (36 atoms, 48 k-points, spin-polarised): 3.8 min on 16 vCPUs (Intel Xeon).", "Together these used 91 vCPU-minutes."]}}